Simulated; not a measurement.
{"material": "amorphous Ge₄₉Sb₁₈Se₃₃", "family": "selector and phase-change alloys", "design": {"base": "Ge", "second": "Sb", "second_percent": 18, "third": "Se", "third_percent": 33, "fourth": null, "fourth_percent": 0}, "nominal_atomic_percent": {"Ge": 49.0, "Sb": 18.0, "Se": 33.0}, "method": "One cell of this glass, which learned potentials quenched from the melt and DFT then relaxed. One cell's values scatter about the glass's. The melts were cooled under a load, which was chosen to bring six trial glasses near their measured densities. So fast a quench leaves more disorder than a real glass has, and the composition may really crystallise or unmix. VASP then calculated the cells in r²SCAN+rVV10 at one k-point, without spin. A cell counts as relaxed if no force is over 0.15 eV/Å. A learned potential proposes how the ions follow a strain or a field, and directions in which it slides are pinned. That can leave one cell's modulus a fifth too high. The moduli are Voigt's averages, an upper bound. Neighbours are counted within 0.4 Å of the sum of their covalent radii but not across four-membered rings, and their means are over the atoms. The mean bond length averages each kind of bond's median. The formation energy is from the elements' crystals and molecules, whose runs had their own cutoff and k-meshes, with no correction. The electrons' responses are plain r²SCAN's. The spectrum is of independent electrons on a finer mesh, with the empty bands raised by HSE06's shift. Tauc's line is fitted where α is 100,000 to 400,000 per cm. The index is at 1550 nm, from that spectrum alone. The index leaves out the defects' absorption, below the Tauc gap or under 0.25 eV in r²SCAN. A nearly gapless cell's index can be a fifth from the others'.", "check_against_measurements": {"summary": "Against measurements on chalcogenide films and glasses, this method's mean error, and its root-mean-square error in a change, were: density 3% low and 4% (32 cases, and 1 with no value); Young's modulus 14% low and 20% (32 cases); index 7% high and 11% (18 cases); dielectric constant κ 4% high and 24% (8 cases, and 2 with no value); Tauc gap 22% low and 29% (27 cases). Over amorphous materials of all sorts, they were 1% high and 2% for 50 bond lengths, and 1% high and 13% for 53 coordination numbers. Between like materials the Tauc gap did no better than predicting no change. There were too few cases to judge dielectric constant κ. No formation energy or thermal conductivity was compared.", "properties": {"density": {"bar": "met", "least_change_taken_as_resolved": "10%"}, "Young's modulus": {"bar": "missed, with an error in a change of 20%, against a bar of 13% and 44% for predicting no change", "least_change_taken_as_resolved": "22%"}, "refractive index": {"bar": "missed, with an error in a change of 11%, against a bar of 3.5% and 22% for predicting no change", "least_change_taken_as_resolved": "13%"}, "mean bond length": {"bar": "missed, with an error in a change of 2.7% among films, against a bar of 2% and 22% for predicting no change", "least_change_taken_as_resolved": "4%"}, "mean coordination number": {"bar": "missed, with an error in a change of 13% (15% among films), against a bar of 10% and 69% for predicting no change", "least_change_taken_as_resolved": "17%"}}, "failed": {"Tauc gap, between like materials": "an error in a change of 29%, against a bar of 9% and 24% for predicting no change"}}, "atoms_in_the_cell": {"Ge": 49, "Sb": 18, "Se": 33}, "density_g_per_cm3": 5.219, "youngs_modulus_gpa": 42.744, "mean_coordination": 3.2, "mean_bond_length_angstrom": 2.56, "formation_energy_ev_per_atom": 0.008, "bulk_modulus_gpa": 29.586, "shear_modulus_gpa": 16.973, "failures": [], "structure_from_the_learned_potential": {"cubic_cell_side_angstrom": 13.847, "positions_angstrom": {"Ge": [[11.212, 10.507, 9.668], [2.183, 9.929, 8.834], [6.233, 11.371, 9.085], [12.248, 4.285, 9.234], [13.272, 0.055, 9.804], [0.546, 4.086, 8.025], [5.586, 8.067, 11.944], [4.603, 9.638, 8.414], [2.778, 4.45, 4.813], [10.385, 2.562, 9.081], [10.879, 5.813, 3.182], [12.953, 1.6, 11.768], [12.689, 11.807, 11.232], [9.401, 0.195, 9.535], [7.644, 0.916, 5.84], [8.651, 12.075, 3.946], [3.989, 2.291, 4.999], [3.453, 12.665, 7.051], [5.132, 13.599, 9.142], [8.585, 1.37, 2.132], [7.091, 0.396, 13.064], [3.441, 6.009, 10.238], [4.696, 2.857, 11.907], [8.047, 4.587, 8.242], [7.924, 7.845, 4.737], [1.88, 6.139, 8.332], [2.626, 1.117, 6.643], [6.969, 10.974, 6.735], [0.548, 10.029, 12.027], [6.379, 2.142, 3.986], [13.189, 6.026, 2.363], [10.934, 12.504, 12.977], [7.684, 11.056, 11.03], [12.018, 4.31, 13.68], [0.338, 0.957, 5.671], [0.596, 12.874, 4.168], [9.364, 3.836, 3.197], [8.836, 13.095, 11.784], [4.25, 3.735, 9.719], [4.5, 13.246, 1.612], [3.319, 1.132, 2.904], [2.317, 2.492, 8.69], [0.384, 4.338, 5.588], [0.559, 8.126, 8.847], [3.362, 9.243, 1.376], [5.054, 0.418, 11.685], [1.441, 0.982, 12.719], [5.713, 5.871, 2.482], [13.217, 11.804, 1.112]], "Sb": [[3.301, 12.82, 13.124], [13.741, 8.17, 3.773], [10.898, 6.696, 9.576], [3.018, 5.571, 2.444], [11.051, 8.365, 12.913], [2.503, 11.18, 4.927], [11.188, 0.575, 1.021], [0.007, 3.494, 1.987], [12.023, 8.674, 7.782], [5.767, 4.965, 13.558], [12.518, 2.692, 4.445], [8.723, 7.645, 0.713], [3.452, 6.732, 12.889], [2.737, 8.057, 3.799], [5.553, 3.897, 7.452], [2.395, 3.44, 13.204], [7.143, 4.689, 4.409], [3.911, 6.185, 6.489]], "Se": [[2.717, 10.512, 11.071], [6.367, 12.709, 5.144], [1.825, 0.578, 10.207], [9.556, 3.236, 6.892], [9.605, 5.14, 0.964], [9.766, 0.051, 5.21], [10.021, 8.067, 3.253], [5.337, 7.546, 9.512], [9.317, 9.326, 10.768], [5.382, 9.273, 6.189], [0.883, 9.725, 0.621], [13.482, 3.988, 11.375], [8.947, 10.133, 5.687], [6.903, 12.942, 1.251], [10.841, 10.563, 0.613], [6.196, 8.192, 2.867], [8.853, 6.795, 7.962], [1.181, 0.245, 2.143], [1.204, 11.767, 7.727], [4.118, 2.666, 1.205], [7.816, 2.5, 0.049], [13.057, 6.479, 5.682], [0.279, 7.763, 11.183], [7.462, 6.526, 12.169], [10.728, 1.941, 12.669], [12.468, 11.763, 3.452], [7.264, 0.92, 8.381], [13.057, 6.647, 0.086], [10.179, 12.158, 8.259], [12.671, 0.826, 7.543], [8.728, 3.781, 10.402], [6.246, 10.211, 12.775], [4.167, 11.166, 2.804]]}}, "structure_relaxed_by_dft": {"cubic_cell_side_angstrom": 13.853, "positions_angstrom": {"Ge": [[11.287, 10.628, 9.882], [2.127, 9.923, 8.946], [6.048, 11.509, 9.191], [12.278, 4.296, 9.238], [13.399, 13.562, 9.25], [0.451, 4.047, 7.861], [5.34, 8.111, 12.269], [4.534, 9.634, 8.621], [2.755, 4.464, 4.724], [10.391, 2.604, 9.111], [11.093, 5.964, 3.775], [12.966, 1.34, 11.385], [12.83, 11.855, 11.546], [9.496, 0.206, 9.561], [7.571, 0.87, 5.79], [8.669, 11.87, 4.066], [3.98, 2.322, 4.902], [3.535, 12.625, 6.923], [5.122, 13.83, 9.139], [8.525, 1.421, 2.156], [7.203, 0.494, 13.061], [3.283, 6.004, 10.237], [4.791, 2.934, 11.705], [8.042, 4.627, 8.287], [7.995, 7.881, 4.978], [1.827, 6.118, 8.249], [2.668, 1.065, 6.556], [6.861, 10.97, 6.88], [0.359, 9.797, 12.16], [6.377, 2.238, 3.914], [13.07, 6.101, 2.309], [10.871, 12.335, 13.122], [7.606, 11.132, 11.051], [11.824, 4.351, 13.51], [0.427, 1.024, 5.539], [0.547, 12.883, 4.092], [9.633, 3.93, 3.481], [8.89, 13.101, 11.802], [4.177, 3.81, 9.552], [4.547, 13.306, 1.584], [3.257, 1.13, 2.822], [2.31, 2.513, 8.523], [0.295, 4.294, 5.39], [0.516, 8.112, 8.836], [3.396, 9.287, 1.326], [5.184, 0.51, 11.666], [1.407, 0.921, 12.435], [6.138, 6.141, 2.47], [13.109, 11.675, 1.077]], "Sb": [[3.379, 12.93, 13.037], [0.022, 8.23, 3.673], [10.929, 6.693, 9.732], [3.388, 5.666, 2.441], [10.828, 8.325, 13.015], [2.502, 11.213, 4.842], [11.134, 0.458, 1.093], [13.853, 3.669, 1.633], [11.964, 8.774, 7.956], [5.731, 4.814, 13.505], [12.615, 2.573, 4.014], [8.598, 7.459, 1.039], [3.15, 6.348, 12.99], [2.892, 8.103, 3.801], [5.61, 3.909, 7.358], [2.488, 3.364, 13.032], [7.225, 4.717, 4.536], [3.87, 6.158, 6.456]], "Se": [[2.503, 10.449, 11.234], [6.348, 12.605, 5.144], [1.931, 0.558, 9.997], [9.556, 3.285, 6.92], [9.634, 5.016, 1.23], [9.695, 0.063, 5.077], [10.063, 8.148, 3.428], [5.233, 7.571, 9.761], [9.239, 9.451, 10.603], [5.292, 9.225, 6.395], [0.874, 9.603, 0.759], [13.582, 3.797, 11.282], [8.925, 10.14, 6.022], [7.043, 13.15, 1.351], [10.678, 10.416, 0.802], [6.304, 8.499, 3.256], [8.969, 6.799, 7.979], [1.163, 0.163, 2.006], [1.222, 11.67, 7.586], [4.109, 2.609, 1.073], [7.945, 2.591, 13.838], [12.969, 6.51, 5.585], [0.152, 7.552, 11.134], [7.324, 6.597, 12.331], [10.904, 1.697, 12.617], [12.391, 11.751, 3.428], [7.395, 0.88, 8.38], [12.869, 6.763, 0.041], [10.559, 12.31, 8.298], [12.746, 1.258, 7.359], [8.702, 3.782, 10.451], [6.294, 10.31, 12.866], [4.216, 11.208, 2.735]]}}, "run_times": ["melt and quench on a learned NEP in LAMMPS, and an anneal on PET-MAD-S 1.6, 6 runs (100 atoms): 858 to 1,208 s each on 4 vCPUs (AMD EPYC, Intel Xeon).", "r²SCAN+rVV10 relaxation in VASP, 6 runs (100 atoms): 384 to 1,042 s each on 16 vCPUs (AMD EPYC, Intel Xeon).", "r²SCAN response to a field in VASP, 2 runs (100 atoms): 2,847 to 3,510 s each on 16 vCPUs (AMD EPYC).", "r²SCAN+rVV10 force constants in VASP, 2 runs (100 atoms): 603 to 645 s each on 16 vCPUs (AMD EPYC).", "r²SCAN+rVV10 elastic constants in VASP, 6 runs (100 atoms): 692 to 1,284 s each on 16 vCPUs (AMD EPYC).", "HSE06 levels in VASP, 4 runs (100 atoms): 99 to 314 s each on 16 vCPUs (AMD EPYC, Intel Xeon).", "r²SCAN optical spectrum in VASP, 4 runs (100 atoms): 295 to 666 s each on 16 vCPUs (AMD EPYC, Intel Xeon).", "r²SCAN response to a field in VASP, with no result, 2 runs: 82 to 91 s each on 16 vCPUs (AMD EPYC)."]}